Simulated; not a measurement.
{"material": "amorphous Be₂Pr₂O₅ on GaN", "family": "amorphous insulators on GaN and silicon carbide", "design": {"channel": "GaN", "host": "Pr", "guest": "Be", "share": 0.5, "nitrogen": 0}, "what": "one periodic stack of amorphous Be₂Pr₂O₅ and GaN(0001), with two interfaces", "formula": "Be26Ga120Pr26H18N120O74", "method": "Quenched from the melt with the learned potential PET-MAD, and partly relaxed in r²SCAN (our DFT code) with the channel's inner planes held. The barriers use this stack's line-up, HSE06 edges for the channel, and dielectric-dependent PBE0 edges for the vibrating glass. The channel is two mirrored halves, whose backs are capped with hydrogen and face each other across a gap.", "check_against_measurements": {"summary": "Barriers for holes were compared with 18 photoemission values from three groups, mostly of simple oxides on GaN. A change of insulator within one group's values was 0.63 eV off, against 1.03 eV for predicting no change, but among the metal oxides alone it was hardly better than predicting no change. Barriers for electrons failed the same check (1.6 eV off, no better than no change), and oxynitrides, the interface's own dipole and the other properties are unchecked.", "properties": {"barrier for holes": {"bar": "missed, with an error in a change of 0.63 eV, where 0.5 was allowed and predicting no change gives 1.03", "least_change_taken_as_resolved": "0.65 eV"}}, "failed": {"barrier for electrons": "an error in a change of 1.63 eV, against a bar of 0.50 and 1.60 for predicting no change"}}, "known_limit": "Against 12 measured cases on GaN and SiC, ten of this method's conduction edges were within about 0.8 eV, as often high as low. MgO's was about 3 eV too low, and that of an oxide of Al and Ti 1.5 eV too high. So a change in the barrier for electrons between insulators was no better than predicting none. Where our DFT code holds a lanthanide's 4f shell in the core, it uses pslibrary's PAW files with an added f projector. That projector was set by agreement with VASP, so a repeat in VASP isn't wholly independent.", "caveats": ["The learned potential treated Pr as La. DFT has Pr with its 4f shell in the core, so the edges leave out any 4f levels.", "By our own rule, a cell is partly crystallised if its cations' strongest Bragg peak is over half a perfect crystal's. Glassy ones have 0.15 to 0.4 of it, and some lie between.", "The hybrid's gaps of these glasses can miss those of real films by about 2 eV either way. Silica's is 9.9 eV against a measured 8.9 (Afanas'ev and Stesmans, 2000), and MgO's barriers on GaN are 2.3 eV for holes and 0.1 for electrons, against a measured 1.2 and 2.8 (Supardan and colleagues, 2019)."], "quench_ps": 14.1, "partly_crystallised": false, "strongest_bragg_peak_of_the_cations": 0.166, "barriers_ev": {"electrons": 1.724, "holes": 1.052}, "r2scan_gap_at_one_k_point_ev": 2.028, "largest_force_left_ev_angstrom": 0.087, "structure_from_learned_potential": {"lattice_angstrom": [[9.567, 5.524, 0.0], [-9.567, 5.524, 0.0], [0.0, 0.0, 46.156]], "sites_fractional": [["Ga", 0.0116, 0.5064, 0.6069], ["Ga", 0.1717, 0.8337, 0.6082], ["Ga", 0.0058, 0.0034, 0.6073], ["Ga", 0.1621, 0.3285, 0.6115], ["Ga", 0.3408, 0.669, 0.611], ["Ga", 0.3384, 0.1702, 0.6084], ["Ga", 0.5024, 0.4989, 0.6077], ["Ga", 0.6772, 0.8243, 0.6062], ["Ga", 0.5008, 0.998, 0.6052], ["Ga", 0.6729, 0.3305, 0.6079], ["Ga", 0.8323, 0.659, 0.6066], ["Ga", 0.823, 0.1527, 0.6063], ["N", 0.1778, 0.6725, 0.5938], ["N", 0.3343, 0.0009, 0.5934], ["N", 0.1728, 0.1706, 0.5944], ["N", 0.3304, 0.4962, 0.5964], ["N", 0.5091, 0.8329, 0.5948], ["N", 0.5057, 0.3329, 0.5945], ["N", 0.6678, 0.6583, 0.5916], ["N", 0.8373, 0.9961, 0.5931], ["N", 0.665, 0.1639, 0.5921], ["N", 0.8389, 0.496, 0.5938], ["N", 0.0021, 0.8314, 0.5951], ["N", 0.9956, 0.3267, 0.5955], ["Ga", 0.1689, 0.6681, 0.5517], ["Ga", 0.3329, 0.0003, 0.5514], ["Ga", 0.168, 0.1681, 0.552], ["Ga", 0.3323, 0.4994, 0.553], ["Ga", 0.5007, 0.8325, 0.552], ["Ga", 0.5008, 0.3332, 0.552], ["Ga", 0.6665, 0.6653, 0.5505], ["Ga", 0.8338, 0.9994, 0.551], ["Ga", 0.6665, 0.1669, 0.5506], ["Ga", 0.8338, 0.4991, 0.5515], ["Ga", 0.0005, 0.8331, 0.5521], ["Ga", 0.9999, 0.3323, 0.5524], ["N", 0.0, 0.5, 0.5378], ["N", 0.1667, 0.8333, 0.5378], ["N", 0.0, 0.0, 0.5378], ["N", 0.1667, 0.3333, 0.5378], ["N", 0.3333, 0.6667, 0.5378], ["N", 0.3333, 0.1667, 0.5378], ["N", 0.5, 0.5, 0.5378], ["N", 0.6667, 0.8333, 0.5378], ["N", 0.5, 0.0, 0.5378], ["N", 0.6667, 0.3333, 0.5378], ["N", 0.8333, 0.6667, 0.5378], ["N", 0.8333, 0.1667, 0.5378], ["Ga", 0.0, 0.5, 0.4953], ["Ga", 0.1667, 0.8333, 0.4953], ["Ga", 0.0, 0.0, 0.4953], ["Ga", 0.1667, 0.3333, 0.4953], ["Ga", 0.3333, 0.6667, 0.4953], ["Ga", 0.3333, 0.1667, 0.4953], ["Ga", 0.5, 0.5, 0.4953], ["Ga", 0.6667, 0.8333, 0.4953], ["Ga", 0.5, 0.0, 0.4953], ["Ga", 0.6667, 0.3333, 0.4953], ["Ga", 0.8333, 0.6667, 0.4953], ["Ga", 0.8333, 0.1667, 0.4953], ["N", 0.1667, 0.6667, 0.4815], ["N", 0.3333, 1.0, 0.4815], ["N", 0.1667, 0.1667, 0.4815], ["N", 0.3333, 0.5, 0.4815], ["N", 0.5, 0.8333, 0.4815], ["N", 0.5, 0.3333, 0.4815], ["N", 0.6667, 0.6667, 0.4815], ["N", 0.8333, 1.0, 0.4815], ["N", 0.6667, 0.1667, 0.4815], ["N", 0.8333, 0.5, 0.4815], ["N", 0.0, 0.8333, 0.4815], ["N", 1.0, 0.3333, 0.4815], ["Ga", 0.1667, 0.6667, 0.4391], ["Ga", 0.3333, 1.0, 0.4391], ["Ga", 0.1667, 0.1667, 0.4391], ["Ga", 0.3333, 0.5, 0.4391], ["Ga", 0.5, 0.8333, 0.4391], ["Ga", 0.5, 0.3333, 0.4391], ["Ga", 0.6667, 0.6667, 0.4391], ["Ga", 0.8333, 1.0, 0.4391], ["Ga", 0.6667, 0.1667, 0.4391], ["Ga", 0.8333, 0.5, 0.4391], ["Ga", 0.0, 0.8333, 0.4391], ["Ga", 1.0, 0.3333, 0.4391], ["N", 0.0, 0.5, 0.4252], ["N", 0.1667, 0.8333, 0.4252], ["N", 0.0, 0.0, 0.4252], ["N", 0.1667, 0.3333, 0.4252], ["N", 0.3333, 0.6667, 0.4252], ["N", 0.3333, 0.1667, 0.4252], ["N", 0.5, 0.5, 0.4252], ["N", 0.6667, 0.8333, 0.4252], ["N", 0.5, 0.0, 0.4252], ["N", 0.6667, 0.3333, 0.4252], ["N", 0.8333, 0.6667, 0.4252], ["N", 0.8333, 0.1667, 0.4252], ["Ga", 0.0, 0.5, 0.3828], ["Ga", 0.1667, 0.8333, 0.3828], ["Ga", 0.0, 0.0, 0.3828], ["Ga", 0.1667, 0.3333, 0.3828], ["Ga", 0.3333, 0.6667, 0.3828], ["Ga", 0.3333, 0.1667, 0.3828], ["Ga", 0.5, 0.5, 0.3828], ["Ga", 0.6667, 0.8333, 0.3828], ["Ga", 0.5, 0.0, 0.3828], ["Ga", 0.6667, 0.3333, 0.3828], ["Ga", 0.8333, 0.6667, 0.3828], ["Ga", 0.8333, 0.1667, 0.3828], ["N", 0.1667, 0.6667, 0.3689], ["N", 0.3333, 1.0, 0.3689], ["N", 0.1667, 0.1667, 0.3689], ["N", 0.3333, 0.5, 0.3689], ["N", 0.5, 0.8333, 0.3689], ["N", 0.5, 0.3333, 0.3689], ["N", 0.6667, 0.6667, 0.3689], ["N", 0.8333, 1.0, 0.3689], ["N", 0.6667, 0.1667, 0.3689], ["N", 0.8333, 0.5, 0.3689], ["N", 0.0, 0.8333, 0.3689], ["N", 1.0, 0.3333, 0.3689], ["H", 0.3333, 1.0, 0.3468], ["H", 0.1667, 0.1667, 0.3468], ["H", 0.3333, 0.5, 0.3468], ["H", 0.5, 0.8333, 0.3468], ["H", 0.6667, 0.6667, 0.3468], ["H", 0.6667, 0.1667, 0.3468], ["H", 0.8333, 0.5, 0.3468], ["H", 0.0, 0.8333, 0.3468], ["H", 1.0, 0.3333, 0.3468], ["Ga", 0.9965, 0.4979, 0.0009], ["Ga", 0.1613, 0.8319, 0.0004], ["Ga", 0.9902, 0.9992, 0.9984], ["Ga", 0.1647, 0.3357, 0.9967], ["Ga", 0.3315, 0.6685, 0.0008], ["Ga", 0.3297, 0.1698, 0.0012], ["Ga", 0.4998, 0.5076, 0.9968], ["Ga", 0.6623, 0.8318, 0.0039], ["Ga", 0.495, 0.998, 0.0032], ["Ga", 0.6621, 0.3352, 0.0085], ["Ga", 0.8318, 0.6687, 0.9985], ["Ga", 0.8308, 0.1713, 0.9999], ["N", 0.1617, 0.6663, 0.0138], ["N", 0.328, 0.0007, 0.0149], ["N", 0.1605, 0.1665, 0.0123], ["N", 0.3312, 0.5006, 0.0128], ["N", 0.4956, 0.8337, 0.0158], ["N", 0.4959, 0.3383, 0.0137], ["N", 0.6655, 0.6644, 0.0143], ["N", 0.8292, 0.0049, 0.0144], ["N", 0.6618, 0.1668, 0.0147], ["N", 0.8307, 0.5008, 0.0146], ["N", 0.9983, 0.8373, 0.0134], ["N", 0.9994, 0.3328, 0.014], ["Ga", 0.1665, 0.667, 0.0563], ["Ga", 0.3319, 0.9998, 0.0568], ["Ga", 0.1646, 0.1667, 0.0553], ["Ga", 0.3328, 0.4994, 0.0554], ["Ga", 0.4991, 0.8326, 0.0575], ["Ga", 0.4974, 0.3345, 0.057], ["Ga", 0.6665, 0.665, 0.0562], ["Ga", 0.8339, 0.0012, 0.0565], ["Ga", 0.6669, 0.1652, 0.0576], ["Ga", 0.8354, 0.5026, 0.0572], ["Ga", 1.0, 0.8345, 0.0558], ["Ga", 0.001, 0.3331, 0.056], ["N", 0.0, 0.5, 0.0701], ["N", 0.1667, 0.8333, 0.0701], ["N", 0.0, 0.0, 0.0701], ["N", 0.1667, 0.3333, 0.0701], ["N", 0.3333, 0.6667, 0.0701], ["N", 0.3333, 0.1667, 0.0701], ["N", 0.5, 0.5, 0.0701], ["N", 0.6667, 0.8333, 0.0701], ["N", 0.5, 0.0, 0.0701], ["N", 0.6667, 0.3333, 0.0701], ["N", 0.8333, 0.6667, 0.0701], ["N", 0.8333, 0.1667, 0.0701], ["Ga", 0.0, 0.5, 0.1125], ["Ga", 0.1667, 0.8333, 0.1125], ["Ga", 0.0, 0.0, 0.1125], ["Ga", 0.1667, 0.3333, 0.1125], ["Ga", 0.3333, 0.6667, 0.1125], ["Ga", 0.3333, 0.1667, 0.1125], ["Ga", 0.5, 0.5, 0.1125], ["Ga", 0.6667, 0.8333, 0.1125], ["Ga", 0.5, 0.0, 0.1125], ["Ga", 0.6667, 0.3333, 0.1125], ["Ga", 0.8333, 0.6667, 0.1125], ["Ga", 0.8333, 0.1667, 0.1125], ["N", 0.1667, 0.6667, 0.1264], ["N", 0.3333, 1.0, 0.1264], ["N", 0.1667, 0.1667, 0.1264], ["N", 0.3333, 0.5, 0.1264], ["N", 0.5, 0.8333, 0.1264], ["N", 0.5, 0.3333, 0.1264], ["N", 0.6667, 0.6667, 0.1264], ["N", 0.8333, 1.0, 0.1264], ["N", 0.6667, 0.1667, 0.1264], ["N", 0.8333, 0.5, 0.1264], ["N", 0.0, 0.8333, 0.1264], ["N", 1.0, 0.3333, 0.1264], ["Ga", 0.1667, 0.6667, 0.1688], ["Ga", 0.3333, 1.0, 0.1688], ["Ga", 0.1667, 0.1667, 0.1688], ["Ga", 0.3333, 0.5, 0.1688], ["Ga", 0.5, 0.8333, 0.1688], ["Ga", 0.5, 0.3333, 0.1688], ["Ga", 0.6667, 0.6667, 0.1688], ["Ga", 0.8333, 1.0, 0.1688], ["Ga", 0.6667, 0.1667, 0.1688], ["Ga", 0.8333, 0.5, 0.1688], ["Ga", 0.0, 0.8333, 0.1688], ["Ga", 1.0, 0.3333, 0.1688], ["N", 0.0, 0.5, 0.1827], ["N", 0.1667, 0.8333, 0.1827], ["N", 0.0, 0.0, 0.1827], ["N", 0.1667, 0.3333, 0.1827], ["N", 0.3333, 0.6667, 0.1827], ["N", 0.3333, 0.1667, 0.1827], ["N", 0.5, 0.5, 0.1827], ["N", 0.6667, 0.8333, 0.1827], ["N", 0.5, 0.0, 0.1827], ["N", 0.6667, 0.3333, 0.1827], ["N", 0.8333, 0.6667, 0.1827], ["N", 0.8333, 0.1667, 0.1827], ["Ga", 0.0, 0.5, 0.2251], ["Ga", 0.1667, 0.8333, 0.2251], ["Ga", 0.0, 0.0, 0.2251], ["Ga", 0.1667, 0.3333, 0.2251], ["Ga", 0.3333, 0.6667, 0.2251], ["Ga", 0.3333, 0.1667, 0.2251], ["Ga", 0.5, 0.5, 0.2251], ["Ga", 0.6667, 0.8333, 0.2251], ["Ga", 0.5, 0.0, 0.2251], ["Ga", 0.6667, 0.3333, 0.2251], ["Ga", 0.8333, 0.6667, 0.2251], ["Ga", 0.8333, 0.1667, 0.2251], ["N", 0.1667, 0.6667, 0.2389], ["N", 0.3333, 1.0, 0.2389], ["N", 0.1667, 0.1667, 0.2389], ["N", 0.3333, 0.5, 0.2389], ["N", 0.5, 0.8333, 0.2389], ["N", 0.5, 0.3333, 0.2389], ["N", 0.6667, 0.6667, 0.2389], ["N", 0.8333, 1.0, 0.2389], ["N", 0.6667, 0.1667, 0.2389], ["N", 0.8333, 0.5, 0.2389], ["N", 0.0, 0.8333, 0.2389], ["N", 1.0, 0.3333, 0.2389], ["H", 0.3333, 1.0, 0.261], ["H", 0.1667, 0.1667, 0.261], ["H", 0.3333, 0.5, 0.261], ["H", 0.5, 0.8333, 0.261], ["H", 0.6667, 0.6667, 0.261], ["H", 0.6667, 0.1667, 0.261], ["H", 0.8333, 0.5, 0.261], ["H", 0.0, 0.8333, 0.261], ["H", 1.0, 0.3333, 0.261], ["Pr", 0.9207, 0.3276, 0.6677], ["O", 0.3914, 0.3062, 0.7197], ["O", 0.896, 0.0353, 0.8767], ["Pr", 0.5813, 0.3987, 0.7589], ["Pr", 0.6004, 0.8812, 0.6708], ["O", 0.3806, 0.0439, 0.8286], ["O", 0.0488, 0.6902, 0.8284], ["O", 0.746, 0.9804, 0.9215], ["O", 0.567, 0.0776, 0.8735], ["O", 0.7082, 0.6403, 0.75], ["Pr", 0.569, 0.2759, 0.843], ["Be", 0.1076, 0.1565, 0.6644], ["O", 0.7711, 0.8679, 0.7149], ["O", 0.0615, 0.4582, 0.8044], ["Be", 0.7673, 0.8991, 0.8931], ["O", 0.3731, 0.3058, 0.8185], ["Be", 0.8718, 0.4227, 0.7246], ["O", 0.6296, 0.1108, 0.6927], ["Be", 0.997, 0.6406, 0.7263], ["O", 0.1628, 0.3323, 0.957], ["O", 0.2005, 0.8698, 0.6489], ["O", 0.9553, 0.7664, 0.7218], ["O", 0.8086, 0.1988, 0.9608], ["Be", 0.6817, 0.6434, 0.658], ["O", 0.2441, 0.5955, 0.8626], ["Be", 0.3301, 0.0129, 0.9603], ["O", 0.1166, 0.1259, 0.6972], ["Pr", 0.8442, 0.7482, 0.7905], ["O", 0.0607, 0.0802, 0.8094], ["O", 0.2073, 0.3312, 0.8564], ["Be", 0.4835, 0.4816, 0.8077], ["O", 0.4331, 0.7872, 0.707], ["Be", 0.7196, 0.1909, 0.7205], ["O", 0.3647, 0.927, 0.7803], ["Pr", 0.1488, 0.6806, 0.7841], ["Be", 0.2326, 0.1486, 0.7209], ["O", 0.3643, 0.7444, 0.8179], ["O", 0.762, 0.1111, 0.6454], ["O", 0.8931, 0.2788, 0.7189], ["Be", 0.2812, 0.3526, 0.7301], ["O", 0.4667, 0.3775, 0.8735], ["O", 0.8217, 0.6403, 0.6462], ["O", 0.0736, 0.8509, 0.774], ["Be", 0.8463, 0.3487, 0.9499], ["O", 0.9754, 0.5975, 0.9048], ["O", 0.9268, 0.524, 0.7545], ["Pr", 0.2546, 0.0754, 0.786], ["O", 0.338, 0.6979, 0.9614], ["O", 0.6455, 0.5187, 0.8105], ["O", 0.4861, 0.0138, 0.6461], ["Be", 0.9335, 0.0659, 0.7935], ["O", 0.6519, 0.8274, 0.9649], ["Be", 0.6328, 0.1409, 0.6576], ["O", 0.8656, 0.6776, 0.9606], ["O", 0.7716, 0.7663, 0.9065], ["Pr", 0.8212, 0.2981, 0.7813], ["O", 0.7079, 0.7934, 0.6449], ["Pr", 0.9876, 0.8062, 0.925], ["Pr", 0.1886, 0.348, 0.7961], ["Be", 0.7847, 0.9229, 0.9493], ["O", 0.6232, 0.8247, 0.8734], ["O", 0.4265, 0.4831, 0.7755], ["Pr", 0.4334, 0.9623, 0.7317], ["O", 0.8828, 0.7905, 0.8415], ["Pr", 0.9857, 0.826, 0.6713], ["Pr", 0.981, 0.4749, 0.8527], ["Be", 0.7813, 0.723, 0.7193], ["O", 0.7001, 0.3271, 0.7269], ["O", 0.9773, 0.4744, 0.9617], ["O", 0.1228, 0.8734, 0.8714], ["O", 0.5501, 0.2092, 0.7878], ["Be", 0.342, 0.0122, 0.6497], ["O", 0.1682, 0.7479, 0.7316], ["Be", 0.2134, 0.4459, 0.8785], ["Pr", 0.5477, 0.3616, 0.6784], ["Pr", 0.9927, 0.1815, 0.9236], ["O", 0.1836, 0.22, 0.7504], ["O", 0.9392, 0.9845, 0.959], ["O", 0.1227, 0.2946, 0.6515], ["Pr", 0.6133, 0.0918, 0.922], ["O", 0.3768, 0.8392, 0.9152], ["Pr", 0.9303, 0.0891, 0.7307], ["Be", 0.3532, 0.6273, 0.8378], ["O", 0.2383, 0.0168, 0.7324], ["Be", 0.8213, 0.4721, 0.9027], ["O", 0.3494, 0.1565, 0.9614], ["O", 0.6801, 0.6191, 0.6934], ["Be", 0.3653, 0.3838, 0.8489], ["O", 0.3777, 0.6982, 0.6499], ["O", 0.7599, 0.4649, 0.8721], ["O", 0.5178, 0.8194, 0.7662], ["Be", 0.4565, 0.8501, 0.794], ["O", 0.6904, 0.0812, 0.7486], ["O", 0.7888, 0.2711, 0.8316], ["Pr", 0.3271, 0.8612, 0.8627], ["O", 0.0505, 0.3791, 0.8932], ["O", 0.0577, 0.5264, 0.6455], ["Be", 0.3497, 0.8362, 0.9488], ["Be", 0.1095, 0.8583, 0.7388], ["O", 0.4355, 0.5479, 0.8341], ["O", 0.0208, 0.0202, 0.6469], ["Be", 0.0128, 0.778, 0.8482], ["Pr", 0.5076, 0.6555, 0.7358], ["O", 0.7926, 0.9385, 0.7856], ["Pr", 0.1493, 0.5634, 0.9262], ["O", 0.9631, 0.5322, 0.7007], ["O", 0.322, 0.5009, 0.9066], ["O", 0.1576, 0.1261, 0.9094], ["Pr", 0.3642, 0.3253, 0.9246], ["O", 0.6859, 0.3009, 0.6483], ["O", 0.355, 0.1593, 0.649], ["O", 0.205, 0.8591, 0.9594], ["O", 0.5943, 0.9987, 0.8039], ["O", 0.9557, 0.1985, 0.7789], ["Be", 0.4832, 0.0534, 0.8007], ["Pr", 0.1096, 0.0788, 0.8605], ["Pr", 0.2182, 0.619, 0.6872], ["Pr", 0.7209, 0.0333, 0.8464], ["O", 0.5368, 0.5089, 0.6467], ["O", 0.4951, 0.5097, 0.9572], ["O", 0.4619, 0.9911, 0.9629], ["Pr", 0.6688, 0.6257, 0.8623], ["Be", 0.6616, 0.9622, 0.7734], ["O", 0.758, 0.3442, 0.9238], ["Pr", 0.5185, 0.702, 0.9255], ["O", 0.2758, 0.4829, 0.7216]]}, "structure_after_r2scan": {"lattice_angstrom": [[9.567, 5.524, 0.0], [-9.567, 5.524, 0.0], [0.0, 0.0, 46.156]], "sites_fractional": [["Ga", 0.0133, 0.5074, 0.6074], ["Ga", 0.1729, 0.834, 0.6083], ["Ga", 0.0058, 0.0028, 0.6078], ["Ga", 0.1607, 0.3278, 0.612], ["Ga", 0.3419, 0.6689, 0.6113], ["Ga", 0.3395, 0.1708, 0.6088], ["Ga", 0.5031, 0.4983, 0.6079], ["Ga", 0.6767, 0.8235, 0.6065], ["Ga", 0.5016, 0.9977, 0.6052], ["Ga", 0.6734, 0.3306, 0.6082], ["Ga", 0.833, 0.6596, 0.6068], ["Ga", 0.8235, 0.1524, 0.6071], ["N", 0.1792, 0.673, 0.5938], ["N", 0.3351, 0.0014, 0.5935], ["N", 0.1731, 0.1705, 0.5948], ["N", 0.3306, 0.4954, 0.5967], ["N", 0.5094, 0.8327, 0.5946], ["N", 0.5066, 0.3325, 0.5944], ["N", 0.6683, 0.6581, 0.5916], ["N", 0.8376, 0.9961, 0.5934], ["N", 0.6662, 0.1641, 0.5924], ["N", 0.8399, 0.4963, 0.5941], ["N", 0.0034, 0.8319, 0.5951], ["N", 0.9954, 0.3268, 0.5957], ["Ga", 0.1691, 0.6682, 0.5519], ["Ga", 0.333, 0.0005, 0.5515], ["Ga", 0.1681, 0.1683, 0.5524], ["Ga", 0.3321, 0.4991, 0.5532], ["Ga", 0.5008, 0.8324, 0.5521], ["Ga", 0.501, 0.3332, 0.5521], ["Ga", 0.6666, 0.6653, 0.5506], ["Ga", 0.8339, 0.9996, 0.5514], ["Ga", 0.6668, 0.167, 0.5509], ["Ga", 0.8339, 0.4992, 0.5518], ["Ga", 0.0006, 0.8332, 0.5522], ["Ga", 0.9997, 0.3322, 0.5527], ["N", 0.0, 0.5, 0.5378], ["N", 0.1667, 0.8333, 0.5378], ["N", 0.0, 0.0, 0.5378], ["N", 0.1667, 0.3333, 0.5378], ["N", 0.3333, 0.6667, 0.5378], ["N", 0.3333, 0.1667, 0.5378], ["N", 0.5, 0.5, 0.5378], ["N", 0.6667, 0.8333, 0.5378], ["N", 0.5, 0.0, 0.5378], ["N", 0.6667, 0.3333, 0.5378], ["N", 0.8333, 0.6667, 0.5378], ["N", 0.8333, 0.1667, 0.5378], ["Ga", 0.0, 0.5, 0.4953], ["Ga", 0.1667, 0.8333, 0.4953], ["Ga", 0.0, 0.0, 0.4953], ["Ga", 0.1667, 0.3333, 0.4953], ["Ga", 0.3333, 0.6667, 0.4953], ["Ga", 0.3333, 0.1667, 0.4953], ["Ga", 0.5, 0.5, 0.4953], ["Ga", 0.6667, 0.8333, 0.4953], ["Ga", 0.5, 0.0, 0.4953], ["Ga", 0.6667, 0.3333, 0.4953], ["Ga", 0.8333, 0.6667, 0.4953], ["Ga", 0.8333, 0.1667, 0.4953], ["N", 0.1667, 0.6667, 0.4815], ["N", 0.3333, 1.0, 0.4815], ["N", 0.1667, 0.1667, 0.4815], ["N", 0.3333, 0.5, 0.4815], ["N", 0.5, 0.8333, 0.4815], ["N", 0.5, 0.3333, 0.4815], ["N", 0.6667, 0.6667, 0.4815], ["N", 0.8333, 1.0, 0.4815], ["N", 0.6667, 0.1667, 0.4815], ["N", 0.8333, 0.5, 0.4815], ["N", 0.0, 0.8333, 0.4815], ["N", 1.0, 0.3333, 0.4815], ["Ga", 0.1667, 0.6667, 0.4391], ["Ga", 0.3333, 1.0, 0.4391], ["Ga", 0.1667, 0.1667, 0.4391], ["Ga", 0.3333, 0.5, 0.4391], ["Ga", 0.5, 0.8333, 0.4391], ["Ga", 0.5, 0.3333, 0.4391], ["Ga", 0.6667, 0.6667, 0.4391], ["Ga", 0.8333, 1.0, 0.4391], ["Ga", 0.6667, 0.1667, 0.4391], ["Ga", 0.8333, 0.5, 0.4391], ["Ga", 0.0, 0.8333, 0.4391], ["Ga", 1.0, 0.3333, 0.4391], ["N", 0.0, 0.5, 0.4252], ["N", 0.1667, 0.8333, 0.4252], ["N", 0.0, 0.0, 0.4252], ["N", 0.1667, 0.3333, 0.4252], ["N", 0.3333, 0.6667, 0.4252], ["N", 0.3333, 0.1667, 0.4252], ["N", 0.5, 0.5, 0.4252], ["N", 0.6667, 0.8333, 0.4252], ["N", 0.5, 0.0, 0.4252], ["N", 0.6667, 0.3333, 0.4252], ["N", 0.8333, 0.6667, 0.4252], ["N", 0.8333, 0.1667, 0.4252], ["Ga", 0.0, 0.5, 0.3828], ["Ga", 0.1667, 0.8333, 0.3828], ["Ga", 0.0, 0.0, 0.3828], ["Ga", 0.1667, 0.3333, 0.3828], ["Ga", 0.3333, 0.6667, 0.3828], ["Ga", 0.3333, 0.1667, 0.3828], ["Ga", 0.5, 0.5, 0.3828], ["Ga", 0.6667, 0.8333, 0.3828], ["Ga", 0.5, 0.0, 0.3828], ["Ga", 0.6667, 0.3333, 0.3828], ["Ga", 0.8333, 0.6667, 0.3828], ["Ga", 0.8333, 0.1667, 0.3828], ["N", 0.1667, 0.6667, 0.3689], ["N", 0.3333, 1.0, 0.3689], ["N", 0.1667, 0.1667, 0.3689], ["N", 0.3333, 0.5, 0.3689], ["N", 0.5, 0.8333, 0.3689], ["N", 0.5, 0.3333, 0.3689], ["N", 0.6667, 0.6667, 0.3689], ["N", 0.8333, 1.0, 0.3689], ["N", 0.6667, 0.1667, 0.3689], ["N", 0.8333, 0.5, 0.3689], ["N", 0.0, 0.8333, 0.3689], ["N", 1.0, 0.3333, 0.3689], ["H", 0.3333, 1.0, 0.3468], ["H", 0.1667, 0.1667, 0.3468], ["H", 0.3333, 0.5, 0.3468], ["H", 0.5, 0.8333, 0.3468], ["H", 0.6667, 0.6667, 0.3468], ["H", 0.6667, 0.1667, 0.3468], ["H", 0.8333, 0.5, 0.3468], ["H", 0.0, 0.8333, 0.3468], ["H", 1.0, 0.3333, 0.3468], ["Ga", 0.9974, 0.4989, 0.0001], ["Ga", 0.1606, 0.8324, 0.9996], ["Ga", 0.9897, 0.9998, 0.9976], ["Ga", 0.1648, 0.3362, 0.9959], ["Ga", 0.3314, 0.6687, 0.0002], ["Ga", 0.3303, 0.1713, 0.0004], ["Ga", 0.5004, 0.5091, 0.9958], ["Ga", 0.6623, 0.8325, 0.0032], ["Ga", 0.4948, 0.9982, 0.0026], ["Ga", 0.6629, 0.3365, 0.0078], ["Ga", 0.8321, 0.6691, 0.9977], ["Ga", 0.8315, 0.1725, 0.9994], ["N", 0.1622, 0.6676, 0.0135], ["N", 0.3283, 0.0015, 0.0144], ["N", 0.1607, 0.167, 0.0119], ["N", 0.3314, 0.5012, 0.0124], ["N", 0.4954, 0.8341, 0.0155], ["N", 0.4965, 0.3394, 0.0133], ["N", 0.6659, 0.6655, 0.0139], ["N", 0.8295, 0.0057, 0.0141], ["N", 0.6617, 0.1671, 0.0143], ["N", 0.8319, 0.5016, 0.0143], ["N", 0.9985, 0.8384, 0.013], ["N", 0.0001, 0.3338, 0.0137], ["Ga", 0.1664, 0.6672, 0.0559], ["Ga", 0.3317, 0.9998, 0.0564], ["Ga", 0.1644, 0.1667, 0.0549], ["Ga", 0.3328, 0.4995, 0.055], ["Ga", 0.499, 0.8327, 0.0571], ["Ga", 0.4973, 0.3347, 0.0566], ["Ga", 0.6664, 0.6651, 0.0558], ["Ga", 0.8339, 0.0012, 0.0561], ["Ga", 0.6668, 0.1652, 0.0572], ["Ga", 0.8355, 0.5027, 0.0568], ["Ga", 0.9999, 0.8347, 0.0554], ["Ga", 0.0012, 0.3333, 0.0557], ["N", 0.0, 0.5, 0.0701], ["N", 0.1667, 0.8333, 0.0701], ["N", 0.0, 0.0, 0.0701], ["N", 0.1667, 0.3333, 0.0701], ["N", 0.3333, 0.6667, 0.0701], ["N", 0.3333, 0.1667, 0.0701], ["N", 0.5, 0.5, 0.0701], ["N", 0.6667, 0.8333, 0.0701], ["N", 0.5, 0.0, 0.0701], ["N", 0.6667, 0.3333, 0.0701], ["N", 0.8333, 0.6667, 0.0701], ["N", 0.8333, 0.1667, 0.0701], ["Ga", 0.0, 0.5, 0.1125], ["Ga", 0.1667, 0.8333, 0.1125], ["Ga", 0.0, 0.0, 0.1125], ["Ga", 0.1667, 0.3333, 0.1125], ["Ga", 0.3333, 0.6667, 0.1125], ["Ga", 0.3333, 0.1667, 0.1125], ["Ga", 0.5, 0.5, 0.1125], ["Ga", 0.6667, 0.8333, 0.1125], ["Ga", 0.5, 0.0, 0.1125], ["Ga", 0.6667, 0.3333, 0.1125], ["Ga", 0.8333, 0.6667, 0.1125], ["Ga", 0.8333, 0.1667, 0.1125], ["N", 0.1667, 0.6667, 0.1264], ["N", 0.3333, 1.0, 0.1264], ["N", 0.1667, 0.1667, 0.1264], ["N", 0.3333, 0.5, 0.1264], ["N", 0.5, 0.8333, 0.1264], ["N", 0.5, 0.3333, 0.1264], ["N", 0.6667, 0.6667, 0.1264], ["N", 0.8333, 1.0, 0.1264], ["N", 0.6667, 0.1667, 0.1264], ["N", 0.8333, 0.5, 0.1264], ["N", 0.0, 0.8333, 0.1264], ["N", 1.0, 0.3333, 0.1264], ["Ga", 0.1667, 0.6667, 0.1688], ["Ga", 0.3333, 1.0, 0.1688], ["Ga", 0.1667, 0.1667, 0.1688], ["Ga", 0.3333, 0.5, 0.1688], ["Ga", 0.5, 0.8333, 0.1688], ["Ga", 0.5, 0.3333, 0.1688], ["Ga", 0.6667, 0.6667, 0.1688], ["Ga", 0.8333, 1.0, 0.1688], ["Ga", 0.6667, 0.1667, 0.1688], ["Ga", 0.8333, 0.5, 0.1688], ["Ga", 0.0, 0.8333, 0.1688], ["Ga", 1.0, 0.3333, 0.1688], ["N", 0.0, 0.5, 0.1827], ["N", 0.1667, 0.8333, 0.1827], ["N", 0.0, 0.0, 0.1827], ["N", 0.1667, 0.3333, 0.1827], ["N", 0.3333, 0.6667, 0.1827], ["N", 0.3333, 0.1667, 0.1827], ["N", 0.5, 0.5, 0.1827], ["N", 0.6667, 0.8333, 0.1827], ["N", 0.5, 0.0, 0.1827], ["N", 0.6667, 0.3333, 0.1827], ["N", 0.8333, 0.6667, 0.1827], ["N", 0.8333, 0.1667, 0.1827], ["Ga", 0.0, 0.5, 0.2251], ["Ga", 0.1667, 0.8333, 0.2251], ["Ga", 0.0, 0.0, 0.2251], ["Ga", 0.1667, 0.3333, 0.2251], ["Ga", 0.3333, 0.6667, 0.2251], ["Ga", 0.3333, 0.1667, 0.2251], ["Ga", 0.5, 0.5, 0.2251], ["Ga", 0.6667, 0.8333, 0.2251], ["Ga", 0.5, 0.0, 0.2251], ["Ga", 0.6667, 0.3333, 0.2251], ["Ga", 0.8333, 0.6667, 0.2251], ["Ga", 0.8333, 0.1667, 0.2251], ["N", 0.1667, 0.6667, 0.2389], ["N", 0.3333, 1.0, 0.2389], ["N", 0.1667, 0.1667, 0.2389], ["N", 0.3333, 0.5, 0.2389], ["N", 0.5, 0.8333, 0.2389], ["N", 0.5, 0.3333, 0.2389], ["N", 0.6667, 0.6667, 0.2389], ["N", 0.8333, 1.0, 0.2389], ["N", 0.6667, 0.1667, 0.2389], ["N", 0.8333, 0.5, 0.2389], ["N", 0.0, 0.8333, 0.2389], ["N", 1.0, 0.3333, 0.2389], ["H", 0.3333, 1.0, 0.261], ["H", 0.1667, 0.1667, 0.261], ["H", 0.3333, 0.5, 0.261], ["H", 0.5, 0.8333, 0.261], ["H", 0.6667, 0.6667, 0.261], ["H", 0.6667, 0.1667, 0.261], ["H", 0.8333, 0.5, 0.261], ["H", 0.0, 0.8333, 0.261], ["H", 1.0, 0.3333, 0.261], ["Pr", 0.9158, 0.3323, 0.6682], ["O", 0.3998, 0.3145, 0.7212], ["O", 0.8894, 0.0395, 0.8754], ["Pr", 0.5833, 0.4059, 0.7594], ["Pr", 0.6, 0.8829, 0.6713], ["O", 0.3853, 0.0482, 0.8285], ["O", 0.0579, 0.6995, 0.8297], ["O", 0.7447, 0.9836, 0.9208], ["O", 0.5603, 0.0827, 0.8748], ["O", 0.7098, 0.6463, 0.7498], ["Pr", 0.5673, 0.281, 0.8426], ["Be", 0.1011, 0.1549, 0.6654], ["O", 0.765, 0.8692, 0.7138], ["O", 0.0629, 0.4624, 0.8046], ["Be", 0.7637, 0.9005, 0.8921], ["O", 0.3764, 0.3106, 0.8183], ["Be", 0.8725, 0.427, 0.7253], ["O", 0.6226, 0.1124, 0.6933], ["Be", 0.0007, 0.6448, 0.7266], ["O", 0.1634, 0.3325, 0.9562], ["O", 0.203, 0.8722, 0.649], ["O", 0.9589, 0.7719, 0.7217], ["O", 0.8115, 0.2018, 0.9603], ["Be", 0.6813, 0.6438, 0.6582], ["O", 0.2411, 0.598, 0.8625], ["Be", 0.3293, 0.0146, 0.9596], ["O", 0.1137, 0.1249, 0.6982], ["Pr", 0.8471, 0.7535, 0.7901], ["O", 0.065, 0.0828, 0.8086], ["O", 0.204, 0.3329, 0.8548], ["Be", 0.4813, 0.4847, 0.8076], ["O", 0.433, 0.7866, 0.7071], ["Be", 0.7179, 0.1931, 0.7208], ["O", 0.3674, 0.9305, 0.7808], ["Pr", 0.1513, 0.6863, 0.7849], ["Be", 0.2283, 0.1485, 0.7224], ["O", 0.3667, 0.7508, 0.8185], ["O", 0.7628, 0.1126, 0.6463], ["O", 0.8912, 0.2782, 0.7182], ["Be", 0.2879, 0.3577, 0.7319], ["O", 0.4625, 0.3779, 0.8741], ["O", 0.8242, 0.6454, 0.6463], ["O", 0.0755, 0.8531, 0.774], ["Be", 0.8506, 0.3523, 0.9491], ["O", 0.9796, 0.6047, 0.9036], ["O", 0.9279, 0.5272, 0.7552], ["Pr", 0.2589, 0.0782, 0.7859], ["O", 0.3368, 0.6982, 0.9609], ["O", 0.6453, 0.5244, 0.8102], ["O", 0.4884, 0.0131, 0.6459], ["Be", 0.9359, 0.067, 0.7929], ["O", 0.6516, 0.8319, 0.9644], ["Be", 0.6322, 0.1411, 0.6582], ["O", 0.8656, 0.674, 0.9602], ["O", 0.7727, 0.7708, 0.9056], ["Pr", 0.8215, 0.2995, 0.7815], ["O", 0.7025, 0.7913, 0.6449], ["Pr", 0.9871, 0.8103, 0.9241], ["Pr", 0.1865, 0.3458, 0.7974], ["Be", 0.7844, 0.9261, 0.9487], ["O", 0.6171, 0.8225, 0.8736], ["O", 0.4215, 0.4858, 0.7754], ["Pr", 0.4357, 0.9611, 0.7323], ["O", 0.883, 0.7941, 0.8413], ["Pr", 0.9912, 0.826, 0.6718], ["Pr", 0.9806, 0.4786, 0.8524], ["Be", 0.7803, 0.7265, 0.7191], ["O", 0.7024, 0.3313, 0.7276], ["O", 0.9827, 0.4765, 0.961], ["O", 0.1201, 0.8803, 0.8722], ["O", 0.5529, 0.2143, 0.7877], ["Be", 0.3457, 0.0137, 0.6501], ["O", 0.1707, 0.7503, 0.7319], ["Be", 0.2109, 0.4476, 0.8777], ["Pr", 0.5483, 0.3625, 0.6795], ["Pr", 0.9897, 0.183, 0.9229], ["O", 0.1866, 0.2202, 0.751], ["O", 0.9388, 0.9854, 0.9582], ["O", 0.1148, 0.2923, 0.6519], ["Pr", 0.616, 0.0972, 0.9229], ["O", 0.3699, 0.8319, 0.9145], ["Pr", 0.926, 0.0902, 0.7312], ["Be", 0.3548, 0.6326, 0.8384], ["O", 0.2446, 0.0206, 0.7328], ["Be", 0.824, 0.4782, 0.902], ["O", 0.3502, 0.159, 0.9605], ["O", 0.6779, 0.6186, 0.6936], ["Be", 0.3643, 0.3858, 0.849], ["O", 0.3804, 0.6994, 0.65], ["O", 0.7614, 0.4735, 0.8716], ["O", 0.5177, 0.8227, 0.766], ["Be", 0.4586, 0.8545, 0.7942], ["O", 0.6908, 0.0841, 0.7485], ["O", 0.7868, 0.2761, 0.8318], ["Pr", 0.3188, 0.8604, 0.8624], ["O", 0.0498, 0.3795, 0.8927], ["O", 0.0609, 0.5309, 0.6458], ["Be", 0.3478, 0.8356, 0.9481], ["Be", 0.1138, 0.8623, 0.7392], ["O", 0.435, 0.5508, 0.8344], ["O", 0.0211, 0.0186, 0.6473], ["Be", 0.0123, 0.7822, 0.8489], ["Pr", 0.509, 0.6579, 0.7357], ["O", 0.7993, 0.9397, 0.7825], ["Pr", 0.1526, 0.5686, 0.9249], ["O", 0.9658, 0.5349, 0.7012], ["O", 0.3214, 0.5047, 0.9056], ["O", 0.1526, 0.127, 0.9089], ["Pr", 0.3574, 0.3283, 0.9239], ["O", 0.687, 0.3022, 0.6487], ["O", 0.3608, 0.1615, 0.6493], ["O", 0.2032, 0.8615, 0.9585], ["O", 0.6004, 0.0032, 0.8034], ["O", 0.9564, 0.2002, 0.7792], ["Be", 0.487, 0.0584, 0.8008], ["Pr", 0.0992, 0.0776, 0.8599], ["Pr", 0.2211, 0.616, 0.688], ["Pr", 0.709, 0.0399, 0.8477], ["O", 0.539, 0.5066, 0.6466], ["O", 0.4957, 0.5121, 0.9564], ["O", 0.4601, 0.9907, 0.9621], ["Pr", 0.6676, 0.6285, 0.8612], ["Be", 0.6635, 0.9642, 0.7729], ["O", 0.7634, 0.3467, 0.9228], ["Pr", 0.518, 0.7068, 0.9246], ["O", 0.2787, 0.4838, 0.721]]}, "definitions": "The barrier for holes is the channel's valence edge less the insulator's, and that for electrons is the insulator's conduction edge less the channel's. By our own rule, the glass's valence edge passes over one filled level for every 20 anions, which in oxides usually puts it 0.2 to 0.7 eV under the highest, and with nitrogen can put it further. Its conduction edge passes over up to as many empty levels that are spread over fewer than ten atoms.", "run_times": ["r²SCAN and HSE06 on the channel's crystal in our DFT code (4 atoms): 11 s on 16 vCPUs (Intel Xeon).", "melt, quench and vibrations of the glass with PET-MAD, 6 runs (108 atoms): 1,600 to 2,698 s each on 4 vCPUs (AMD EPYC).", "r²SCAN relaxation of the glass in our DFT code, 6 runs (108 atoms): 219 to 462 s each on 16 vCPUs (Intel Xeon).", "levels of the glass in our DFT code, once with HSE06 and twice with dielectric-dependent PBE0, 6 runs (108 atoms): 269 to 442 s each on 16 vCPUs (Intel Xeon).", "melt and quench of the insulator on the channel with PET-MAD, 10 runs (294 atoms): 1,311 to 3,150 s each on 16 vCPUs (AMD EPYC).", "r²SCAN relaxation of the stack in our DFT code, 10 runs (384 atoms): 523 to 1,218 s each on 16 vCPUs (Intel Xeon)."]}